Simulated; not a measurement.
{"formula": "Ba3ScIn4", "space_group": "P4/mmm", "property": "optical response and colour of a metal", "method": {"name": "r²SCAN", "program": "dft", "known_error": "In our tests on 21 metals, its reflectance near 633 nm missed the measured one by 4 percentage points in the median, but by 19 to 28 in copper, TiN and AuAl₂, and in an earlier test by 38 in VN."}, "notes": ["The spectrum is that of independent particles, without local fields or spin–orbit coupling. The free electrons' damping isn't calculated, but taken as 0.1 eV. The transitions between bands are smeared by 0.1 eV, and their lifetimes, which would smooth peaks and dips, are left out.", "A reflectance is a flat surface's at normal incidence, and the colour is that of its mirror reflection in daylight. They and ε are means over polarisations. The film is free-standing and has that mean ε, and the sunlight is AM1.5G. The sphere is far smaller than the wavelength, and a value for a range is a mean over photon energy.", "The lowest plasmon is taken as the first energy at which ε₁ rises through zero with an ε₂ under 2, or under 5 if that zero is sharp. The strongest peak of energy loss can lie far higher. Over 8 eV ε₁ often grazes zero, so the plasmon can be many eV wide, and another zero could have counted. Its energy hasn't been tested against measurement."], "structure": {"cell": {"a": 3.863, "c": 17.906}, "sites": [["Ba", "1a", 0, 0, 0], ["Ba", "2g", 0, 0, 0.2746], ["Sc", "1b", 0, 0, 0.5], ["In", "2h", 0.5, 0.5, 0.138], ["In", "2h", 0.5, 0.5, 0.4135]], "relaxed_in": "r²SCAN", "starting_structure": "a guess, made by putting other elements into a known structure and scaling its cell"}, "values": {"unscreened_plasma_energy_of_free_electrons_eV": 3.62, "least_unscreened_plasma_energy_over_polarisations_eV": 2.42, "polarisation_of_plasmon_and_onset": "across c", "lowest_plasmon_eV": 10.1, "interband_onset_eV": null, "reflectance_percent": {"450 nm": 48, "550 nm": 53, "633 nm": 59, "650 nm": 61}, "permittivity_at_633_nm": {"ε1": -6.6, "ε2": 12}, "interband_ε2": {"0.5 eV": 59, "0.75 eV": 34, "1 eV": 26, "1.25 eV": 20, "1.5 eV": 21, "2 eV": 12, "3 eV": 8.3, "5 eV": 6.1}, "plasmonic_quality_−ε1/ε2_at_633_nm": 0.54, "colour_CIELAB": {"L*": 78, "a*": 3, "b*": 6, "C*": 7}, "sunlight_absorbed_by_an_opaque_piece_percent": 42, "daylight_through_a_10_nm_film_percent": 37, "width_of_hyperbolic_range_eV": 0.0, "absorption_of_a_small_sphere_in_water_um2_per_um3": {"400 to 700 nm": 26, "700 to 1350 nm": 6.6}, "mean_interband_ε2_from_800_to_2500_nm": 30}, "ground_state": {"method": "r²SCAN", "program": "dft", "energy_above_hull_meV_per_atom": 84, "magnetic_order": "none"}, "notes_on_the_results": {"notes": ["The free electrons' plasma energy is 3.62 eV (4.1 across c and 2.4 along c). The plasmon is given for light polarised across c, where the crystal conducts best. With the transitions between bands, the lowest plasmon lies at 10.10 eV, where that polarisation's ε₁ rises through zero and ε₂, with the free electrons' part, is 0.41.", "For light polarised across c, the ε₂ of the transitions between bands is already over 1 at 0.3 eV, the lowest energy that is looked at, so no onset is given. A clear window, in which it stays under 1 just above the plasmon, is looked for only where the plasmon lies under 5 eV.", "The absorption of a small sphere of it in water has no strong, clear peak between 0.5 and 5 eV, but rises to 98 μm² per μm³ by 5 eV. The sphere's plasmon needs ε₁ near −3.5 and a small ε₂.", "From 4.15 eV to 4.85 eV, ε₁ is negative for one polarisation and positive for another, and that is the widest of several such stretches. But to count as hyperbolic it has to be larger in size than ε₂ in both, and no such range is 0.05 eV wide. Within that stretch it comes nearest at 4.48 eV, where ε is −3.2 + 6.3i across c and 1.1 + 6.9i along c."]}, "run_times": {"this_property": ["r²SCAN single point with independent-particle optics (8 atoms, 256 k-points, 128-point k-mesh for the optics, 142 bands, k·p interpolation between the k-points): 85 s on 4 vCPUs (AMD EPYC)."]}}